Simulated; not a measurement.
{"formula": "Pd12PtAu3", "space_group": "P4/mmm", "property": "electric field gradients and quadrupole couplings", "method": {"name": "r²SCAN", "program": "our DFT code", "known_error": "These runs use our DFT code's usual PAW data, as the ground state did."}, "notes": ["The gradients are for atoms at rest. Vzz is the tensor's principal value of largest size. A coupling is the size of eQVzz/h, for the isotope's tabulated quadrupole moment Q (Stone, IAEA, INDC(NDS)-0833, 2021). A site's number counts its element's sites in the structure's order.", "Spin–orbit coupling is left out, which can move the gradients at and beside Pt and Au. In our tests it moved some heavy elements' by next to nothing, and Bi's in Bi₂Se₃ by over half.", "We haven't compared a gradient at Pt with measurement, so the known error doesn't cover it.", "The gradients are those of the magnetic state, whose order, uneven filling of the orbitals or slight distortion can give a site a gradient or an asymmetry that the structure's symmetry forbids. Where it makes a site's atoms differ, the largest is given. An NQR line leaves out the hyperfine field of that order, which would split it.", "The remaining notes are on the crystal's structure and ground state.", "The magnetic orders were compared without spin–orbit coupling, which is strong on Pt, and can change which is lowest."], "caution": "Some of these results are doubtful; see the notes after them.", "structure": {"cell": {"a": 3.956, "c": 15.786}, "sites": [["Pd", "1a", 0, 0, 0], ["Pd", "1b", 0, 0, 0.5], ["Pd", "2g", 0, 0, 0.2485], ["Pd", "4i", 0, 0.5, 0.1219], ["Pd", "4i", 0, 0.5, 0.3741], ["Pt", "1c", 0.5, 0.5, 0], ["Au", "1d", 0.5, 0.5, 0.5], ["Au", "2h", 0.5, 0.5, 0.2479]], "relaxed_in": "r²SCAN", "starting_structure": "a calculated one from the Alexandria database"}, "values": {"sites": {"Pd1": {"Vzz_1e21_V_per_m2": -1.22, "asymmetry": 0.0, "isotope": "105Pd", "quadrupole_coupling_size_MHz": 19.4, "highest_NQR_line_MHz": 5.83}, "Pd2": {"Vzz_1e21_V_per_m2": 2.77, "asymmetry": 0.0, "isotope": "105Pd", "quadrupole_coupling_size_MHz": 44.2, "highest_NQR_line_MHz": 13.3}, "Pd3": {"Vzz_1e21_V_per_m2": 2.38, "asymmetry": 0.0, "isotope": "105Pd", "quadrupole_coupling_size_MHz": 38.0, "highest_NQR_line_MHz": 11.4}, "Pd4": {"Vzz_1e21_V_per_m2": -0.18, "asymmetry": 0.17, "isotope": "105Pd", "quadrupole_coupling_size_MHz": 2.92, "highest_NQR_line_MHz": 0.869}, "Pd5": {"Vzz_1e21_V_per_m2": 2.36, "asymmetry": 0.17, "isotope": "105Pd", "quadrupole_coupling_size_MHz": 37.6, "highest_NQR_line_MHz": 11.2}, "Pt": {"Vzz_1e21_V_per_m2": 1.4, "asymmetry": 0.0}, "Au1": {"Vzz_1e21_V_per_m2": 0.23, "asymmetry": 0.0, "Vzz_axis": "along c", "isotope": "197Au", "quadrupole_coupling_size_MHz": 3.09, "highest_NQR_line_MHz": 1.54}, "Au2": {"Vzz_1e21_V_per_m2": 1.26, "asymmetry": 0.0, "Vzz_axis": "along c", "isotope": "197Au", "quadrupole_coupling_size_MHz": 16.6, "highest_NQR_line_MHz": 8.31}}}, "ground_state": {"method": "r²SCAN", "program": "our DFT code", "energy_above_hull_meV_per_atom": 4, "magnetic_order": "ferromagnetic"}, "notes_on_the_results": {"notes": ["At Au1, a coarser mesh of k-points changes the gradient by 8%.", "By Löwdin's projections in our DFT code, Au1's d orbitals hold 9.72 electrons, and dxy + dx²−y² − (dxz + dyz)/2 − dz² is 0.00, with z along the axis of Vzz; Au2's d orbitals hold 9.71 electrons, and dxy + dx²−y² − (dxz + dyz)/2 − dz² is +0.01, with z along the axis of Vzz. These counts move charge from anions to cations, so they compare only between sites with like neighbours, and to about 0.03 electron. A positive imbalance makes Vzz more positive, but uneven p orbitals, which aren't counted, often outweigh it.", "The gradient at Pd1, Pd2, Pd3, Pd4, Pd5 and Pt is what is left of large parts that cancel. In our repeats of gradients over 0.3 × 10²¹ V/m² that passed our other checks, our DFT code's and VASP's sizes differed by over a quarter at 3 of 36 sites of Pd.", "The gradient at Au1 and Au2 is less sure than the known error says. Those of linear gold(I) were 11 to 38% too small, and those of square-planar gold(III) up to 1.9 mm/s off, most of all where the measured one is near zero.", "At Pd1, Pd2, Pd3, Pd4, Pd5 and Pt, a coarser mesh of k-points may change the gradient by up to a quarter, or by 0.04 × 10²¹ V/m² where it is small.", "The remaining notes are on the crystal's structure and ground state.", "DFT often gives a metal weak moments that the real one lacks, so this one's may not be real."]}, "run_times": {"this_property": ["Our DFT code, r²SCAN single point with electric field gradients (16 atoms, 768 k-points, spin-polarised): 76 s on 16 vCPUs (Intel Xeon).", "Our DFT code, r²SCAN single point with electric field gradients on a coarser k-mesh as a check (16 atoms, 392 k-points, spin-polarised): 4.4 min on 4 vCPUs (Intel Xeon).", "Our DFT code, r²SCAN single point (16 atoms, 864 k-points, spin-polarised): 2.7 min on 16 vCPUs (Intel Xeon).", "Together these used 81 vCPU-minutes."]}}